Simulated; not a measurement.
{"formula": "CuTiF6", "space_group": "P-1", "property": "lattice thermal conductivity", "of": {"temperature_K": 300}, "method": {"name": "the phonons' Boltzmann equation with three-phonon, four-phonon and isotope scattering but none by spins, and wave-like tunnelling between branches, on forces from r²SCAN", "program": "The DFT code, phono3py 4.13 and FourPhonon 1.3, with our own scripts for the force constants", "known_error": "In our test of r²SCAN near 300 K on 7 crystals with such strongly damped phonons, it was typically a factor of 1.4 from the measured value, and mostly too low. None of those was a metal or a magnet, or held hydrogen."}, "notes": ["The crystal is taken as perfectly ordered, and any mixing of its elements on one kind of site, as in a solid solution, would usually lower the conductivity, and greatly if their masses differ widely.", "The conductivity is a mean over directions, for the perfect lattice as it is at 0 K, whether or not that survives to this temperature.", "The force constants were fitted to the forces in 86 randomly displaced supercells, with Born charges found by perturbation theory with PBEsol+U, on the crystal as relaxed in that, with a U of 7 eV on Cu.", "The forces are those of the antiferromagnetic state that was calculated, at 0 K. Heat that the spins carry is left out, and so is their scattering of phonons. That scattering would lower the lattice's part, above all where the spins are disordered. In our test at 300 K, MnF₂, MnO and MnTe, and NiO and Fe₂O₃ with a U, came out at 0.7 to 1.4 times their measured conductivities, but Cr₂O₃ at 3.4 times.", "The strongest bonds set the cubic forces' share, which says little of a loosely held atom.", "The carriers' medians are weighted by the heat that each mode carries, and that of the free path needn't be the product of the other two. These medians follow whichever modes still carry the heat, so more scattering can raise them.", "Branches are counted from the lowest at each wavevector.", "The phonons' mesh has 1,331 wavevectors, and a listed mode's share of the heat is that of all its equivalent wavevectors together. The modes nearest Γ also stand for the longer waves that the mesh misses, so their shares, and those of the lowest frequencies, depend on the mesh.", "Tunnelling between branches is in the conductivity, and is left out of the shares of the heat and of the medians.", "An element's sites are numbered in the order in which the structure lists them.", "The heat capacity and the diffusivity too are the vibrations' alone.", "Wavevectors q are in the reciprocal axes of the conventional cell.", "The remaining notes are on the crystal's structure and ground state.", "r²SCAN can choose the wrong magnetic order, or give one to a crystal that really has none."], "caution": "Some of these results are doubtful; see the notes after them.", "values": {"conductivity_W_per_m_K": 2.9, "conductivity_by_axis_W_per_m_K": {"a": 2.9, "b": 2.3, "c": 3.8}, "principal_conductivities_W_per_m_K": [2.0, 2.9, 3.9], "isotopically_pure_conductivity_W_per_m_K": 2.9, "conductivity_in_100_nm_grains_W_per_m_K": 2.6, "conductivity_by_axis_within_one_100_nm_grain_W_per_m_K": {"a": 2.7, "b": 2.1, "c": 3.4}, "frequency_below_which_heat_is_carried_in_100_nm_grains_cm-1": {"50%": 73, "90%": 383}, "percent_of_heat_by_the_lowest_three_branches_in_100_nm_grains": 67, "lattice_thermal_diffusivity_mm2_per_s": 1.1, "isochoric_heat_capacity_MJ_per_m3_K": 2.71, "heat_carriers": {"median_free_path_nm": 6.4, "median_speed_km_per_s": 2.6, "median_lifetime_ps": 2.4, "percent_of_heat_capacity_that_carries_half_the_heat": 3.0}, "frequency_below_which_heat_is_carried_cm-1": {"50%": 66, "90%": 361}, "percent_of_heat_by_frequency_cm-1": {"0 to 100": 69, "100 to 200": 13, "200 to 300": 5, "300 to 400": 5, "400 to 500": 1, "500 to 600": 4, "over 600": 3}, "percent_of_heat_by_branch": {"1": 32, "2": 23, "3": 15, "4": 2, "5": 3, "6": 2, "7 to 24": 23}, "modes_that_carry_the_most_heat": [{"branch": 3, "at": "q = (0, 0, 1/11)", "equivalent_wavevectors": 2, "frequency_cm-1": 34, "speed_km_per_s": 5.2, "lifetime_ps": 15, "percent_of_heat": 1.8}, {"branch": 1, "at": "q = (0, 1/11, 0)", "equivalent_wavevectors": 2, "frequency_cm-1": 11, "speed_km_per_s": 3.1, "lifetime_ps": 28, "percent_of_heat": 1.2}, {"branch": 2, "at": "q = (1/11, 0, −1/11)", "equivalent_wavevectors": 2, "frequency_cm-1": 22, "speed_km_per_s": 2.6, "lifetime_ps": 33, "percent_of_heat": 1.0}, {"branch": 1, "at": "q = (1/11, 1/11, 1/11)", "equivalent_wavevectors": 2, "frequency_cm-1": 15, "speed_km_per_s": 2.6, "lifetime_ps": 33, "percent_of_heat": 1.0}, {"branch": 3, "at": "q = (0, 1/11, 1/11)", "equivalent_wavevectors": 2, "frequency_cm-1": 27, "speed_km_per_s": 4.7, "lifetime_ps": 9.3, "percent_of_heat": 1.0}, {"branch": 1, "at": "q = (1/11, 1/11, 0)", "equivalent_wavevectors": 2, "frequency_cm-1": 14, "speed_km_per_s": 3.3, "lifetime_ps": 16, "percent_of_heat": 0.8}, {"branch": 2, "at": "q = (0, 1/11, 0)", "equivalent_wavevectors": 2, "frequency_cm-1": 15, "speed_km_per_s": 1.9, "lifetime_ps": 49, "percent_of_heat": 0.8}, {"branch": 1, "at": "q = (1/11, 0, 0)", "equivalent_wavevectors": 2, "frequency_cm-1": 22, "speed_km_per_s": 3.4, "lifetime_ps": 15, "percent_of_heat": 0.8}], "heat_capacity_weighted_anharmonic_linewidth_percent_of_frequency": 5.5, "cubic_forces_at_classical_thermal_displacements_percent_of_harmonic": 20, "four_phonon_percent_of_heat_carrying_phonons_scattering": 14, "tunnelling_percent_of_conductivity": 17}, "structure": {"cell": {"a": 4.99, "b": 5.098, "c": 5.292, "alpha": 62.46, "beta": 89.75, "gamma": 61.79}, "sites": [["Cu", "1a", 0, 0, 0], ["Ti", "1f", 0.5, 0, 0.5], ["F", "2i", 0.1445, 0.1122, 0.2495], ["F", "2i", 0.2476, 0.1194, 0.7429], ["F", "2i", 0.3985, 0.4529, 0.2724]], "relaxed_in": "r²SCAN", "starting_structure": "a calculated one from the Materials Project"}, "ground_state": {"method": "r²SCAN", "program": "dft", "energy_above_hull_meV_per_atom": 0, "magnetic_order": "antiferromagnetic"}, "notes_on_the_results": {"notes": ["The direction of the lowest principal value lies 15° from the normal to a and c.", "The conductivity would be 14% higher without four-phonon scattering, and 2% lower in the relaxation-time approximation.", "Our own correction for the longest sound waves, which phono3py's mesh samples poorly, gives 6% of the conductivity.", "The grains' walls are taken to scatter every phonon. The conductivity in grains includes 0.51 W/(m K) of tunnelling, which was calculated again with the walls' scattering added to the modes' widths. The values by axis within one grain include tunnelling.", "Tunnelling isn't calculated again for the mean values without four-phonon scattering and with one isotope of each element, but is held at 0.51 W/(m K).", "By the fitted force constants, the lowest optical mode at Γ is 94 cm⁻¹, with 100% of its kinetic energy on F (40% on F2 and 40% on F1); and the lowest mode of the waves that double the cell, at q = (0, 1/2, 0), is 47 cm⁻¹, moving the atoms mostly along a, with 44% of its kinetic energy on F (20% on F1 and 19% on F2), 33% on Cu and 23% on Ti. A mode can be low because its atoms are heavy, so these shares needn't show which atom is held most loosely.", "At 300 K its phonons are strongly damped. Heat then also shifts their frequencies, which is left out, and can change the value by a third or more.", "A separate calculation of its harmonic spectrum, by frozen waves, found no imaginary mode at its own wavevectors.", "The remaining notes are on the crystal's structure and ground state.", "Learned potentials relaxed some other structures of this formula and put them higher, and DFT didn't calculate them, so one may still be lower.", "Without a U, the gap in r²SCAN of a compound with moments on an open d shell can be several times too narrow."]}, "run_times": {"this_property": ["Drawing of randomly displaced supercells: 2 s on 4 vCPUs (Intel Xeon).", "r²SCAN single point, 90 runs (spin-polarised): from 15 s (48 atoms, 2×2×2 k-mesh) to 2.3 min (80 atoms, 18 k-points) on 16 vCPUs, summing to 56 min.", "PBEsol+U single point, 4 runs (16 atoms, spin-polarised): from 11 s (24 k-points, light settings) to 23 s (60 k-points) on 4 vCPUs (AMD EPYC), summing to 60 s.", "PBEsol+U single point (16 atoms, 196 k-points, spin-polarised): 20 s on 16 vCPUs (AMD EPYC).", "PBEsol+U search for the lowest filling of the orbitals, 2 runs (16 atoms, 18 k-points, spin-polarised, light settings): 8 to 33 s each on 4 vCPUs (AMD EPYC).", "PBEsol+U relaxation (16 atoms, 60 k-points, spin-polarised, 8 steps): 20 s on 16 vCPUs (AMD EPYC).", "PBEsol+U single point with band energies, 2 runs (16 atoms, 196 k-points, spin-polarised): 19 s (bands at 22 k-points) and 24 s (bands at 134 k-points) on 16 vCPUs (AMD EPYC).", "PBEsol+U DFPT permittivity and Born charges with their ground state (16 atoms, 60 k-points, further k-points of its own for the field's response, spin-polarised): 45 s on 16 vCPUs (AMD EPYC).", "phono3py and FourPhonon, phonon Boltzmann transport with three-phonon scattering and randomly sampled four-phonon processes, after a fit of force constants to given forces (8 atoms, 1,331 three-phonon q-points): 8.3 min on 16 vCPUs (AMD EPYC).", "Together these used 18 vCPU-hours."]}}